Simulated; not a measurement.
{"formula": "SnTe", "space_group": "Fm-3m", "property": "the electronic and static permittivities, Born charges and optical vibrations at Γ", "method": {"name": "the dielectric response, starting from the crystal as relaxed in revPBE", "program": "our DFT code", "as_run": ["Our DFT code calculated the response to a field and the vibrations at Γ by perturbation theory in revPBE, for the relaxed crystal."], "in_general": "Perturbation theory gives the electronic permittivity and, except in most magnets, the Born charges. Where it can't take the ground state's functional, another stands in. Harmonic vibrations give the ions' part. Against measurements, r²SCAN's electronic permittivity was typically 5% off (HSE06's 2%), at worst 31% high or 66% low, and the top frequency 3%. Across 120 crystals, r²SCAN's static permittivity was typically 4% off below 20, and 21% above. Our DFT code gives the electrons' response and force constants. A repeat uses VASP. Our own scripts take slopes where runs give only forces or Berry phases, impose symmetry and sum rules, find the modes, and apply Gonze and Lee's formulas.", "caveats": ["In our tests r²SCAN's ε∞ was 7% above measurement in GaAs, but 29% in Cu₂O, whose band edge has d states."]}, "notes": ["Our DFT code calculated the response to a field and the vibrations at Γ by perturbation theory in revPBE, for the relaxed crystal."], "caution": "Some of these results are doubtful; see the notes after them.", "values": {"electronic_permittivity": null, "static_permittivity": null, "refractive_index": null, "birefringence": null, "lowest_optical_vibration_at_Γ_in_cm⁻¹": null, "highest_vibration_at_Γ_without_the_longitudinal_shift_in_cm⁻¹": null, "highest_vibration_at_Γ_with_the_longitudinal_shift_in_cm⁻¹": null}, "structure": {"cell": {"a": 6.465}, "sites": [["Sn", "4a", 0, 0, 0], ["Te", "4b", 0.5, 0.5, 0.5]], "relaxed_in": "revPBE", "starting_structure": "a measured one from the Crystallography Open Database"}, "notes_on_the_results": {"notes": ["This tool's values are printed only as calculated, and are too unsure to count as results. In revPBE the least direct gap is only 0.14 eV, which is under the limit that we set for relying on the response to a field.", "Electronic permittivity ε∞, with the ions held: 47.97. Well below the gap and above the vibrations, the mean gives a refractive index of 6.926. In revPBE, whose gaps are usually too narrow, the least direct gap is only 0.14 eV, so the index and the figures that follow from it may be too large. In our tests r²SCAN's ε∞ was 7% above measurement in GaAs, but 29% in Cu₂O, whose band edge has d states.", "Born charges in e, as means over directions: Sn +7.06, Te −7.06.", "The static permittivity is too unsure to count as a result. A vibration at Γ is imaginary, at 55i cm⁻¹, so in revPBE the crystal would distort, unless zero-point motion or heat holds it. The ions' response holds only at a minimum. Moving the atoms along the vibration at 55i cm⁻¹ would lower the space group to I4mm, R3m or Imm2, or further, depending on how its components are combined. From the electrons and the real vibrations alone, the static permittivity would be 48.0.", "Optical vibrations at Γ, without the longitudinal shift, in cm⁻¹: 55i* (×3). Those marked * are infrared-active. With the field that a long polar wave brings, the highest frequency in any direction is 96 cm⁻¹."], "on_the_method": {"caveats": ["This tool's values are printed only as calculated, and are too unsure to count as results.", "In revPBE, whose gaps are usually too narrow, the least direct gap is only 0.14 eV, so the index and the figures that follow from it may be too large.", "The static permittivity is too unsure to count as a result. A vibration at Γ is imaginary, at 55i cm⁻¹, so in revPBE the crystal would distort, unless zero-point motion or heat holds it."]}}, "run_times": {"this_calculation": ["Our DFT code, revPBE DFPT Γ-point phonons, permittivity and Born charges with their ground state (2 atoms, 8×8×8 k-mesh, 14×14×14 non-uniform k-mesh for the field's response in a reduced basis): 1.8 min on 4 vCPUs (Intel Xeon)."]}}